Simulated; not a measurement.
{"formula": "Y2ScIn3Se6", "space_group": "C2/m", "property": "Seebeck coefficient against doping and temperature", "of": {"carriers": "electrons"}, "method": {"name": "Boltzmann equation at a constant relaxation time, on HSE06's bands with spin–orbit coupling, as our own script fitted them to its levels and r²SCAN's", "program": "The DFT code and BoltzTraP2 26.3.1", "known_error": "In our tests on 16 doped crystals with gaps under 1 eV in r²SCAN, it missed 66 measured coefficients by 20 μV/K in the median, and nine in ten by under 70."}, "notes": ["BoltzTraP2 interpolated the bands from 550 k-points that symmetry leaves distinct, and misses further points near the edges by about 4 meV.", "Each mass is that of one parabolic band with as many electrons and the same conductivity or Seebeck coefficient. Those are of the electrons alone, and count the undoped crystal's own among them.", "The values without an axis are for grains of all orientations side by side. In so low a symmetry the axes are the conductivity's principal ones, which are found anew at each doping and temperature.", "While one sign of carrier conducts, the coefficient depends on how the relaxation time changes with energy, and not on its length. The second set of values has scattering in proportion to the density of states, which in doped crystals missed measurements by more, nearly always falling short, and sometimes had the wrong sign.", "The highest power factor is sought among the dopings of 10¹⁷ to 10²¹ per cm³ that give the coefficient the carriers' own sign, and leave the Fermi level within 0.5 eV of the gap.", "Doping only moves the Fermi level in the static crystal's bands, which is crude at 10²¹ per cm³. Phonon drag and polarons are left out, and whether the crystal can be so doped or so heated isn't calculated."], "caution": "Some of these results are doubtful; see the notes after them.", "structure": {"cell": {"a": 7, "b": 12.108, "c": 7.991, "beta": 106.92}, "sites": [["Y", "4g", 0, 0.3336, 0], ["Sc", "2a", 0, 0, 0], ["In", "2d", 0, 0.5, 0.5], ["In", "4h", 0, 0.1699, 0.5], ["Se", "4i", 0.251, 0, 0.7898], ["Se", "8j", 0.2286, 0.1601, 0.2053]], "relaxed_in": "r²SCAN+rVV10", "starting_structure": "a calculated one from the Alexandria database"}, "values": {"net_doping_per_cm3": [1e+18, 1e+19, 1e+20, 1e+21], "seebeck_coefficient_microvolt_per_K": {"300 K": [-641, -444, -251, -92], "600 K": [-726, -528, -331, -142], "900 K": [-466, -565, -371, -177]}, "seebeck_coefficient_with_scattering_by_density_of_states_microvolt_per_K": {"300 K": [-567, -370, -184, -57], "600 K": [-654, -469, -274, -104], "900 K": [530, -370, -323, -138]}, "seebeck_coefficient_by_axis_microvolt_per_K": {"best conducting": {"300 K": [-648, -450, -255, -86], "600 K": [-722, -524, -326, -135], "900 K": [-600, -560, -364, -169]}, "second": {"300 K": [-642, -444, -254, -102], "600 K": [-734, -536, -340, -150], "900 K": [-601, -574, -378, -182]}, "third": {"300 K": [-623, -426, -237, -83], "600 K": [-718, -521, -325, -144], "900 K": [-62, -555, -372, -182]}}, "conductivity_over_relaxation_time_1e18_per_ohm_m_s": {"300 K": [0.032, 0.32, 3.2, 30], "600 K": [0.029, 0.29, 2.9, 27], "900 K": [0.034, 0.25, 2.5, 23]}, "conductivity_over_relaxation_time_by_axis_1e18_per_ohm_m_s": {"best conducting": {"300 K": [0.043, 0.43, 4.4, 42], "600 K": [0.04, 0.4, 4.0, 36], "900 K": [0.04, 0.34, 3.3, 30]}, "second": {"300 K": [0.035, 0.35, 3.5, 35], "600 K": [0.033, 0.33, 3.3, 32], "900 K": [0.036, 0.3, 3.0, 28]}, "third": {"300 K": [0.017, 0.17, 1.7, 14], "600 K": [0.014, 0.14, 1.4, 13], "900 K": [0.025, 0.13, 1.2, 11]}}, "undoped_seebeck_coefficient_microvolt_per_K": {"600 K": 454, "900 K": 310}, "undoped_seebeck_coefficient_with_scattering_by_density_of_states_microvolt_per_K": {"600 K": 779, "900 K": 513}, "undoped_seebeck_coefficient_by_axis_microvolt_per_K": {"best conducting": {"600 K": 718, "900 K": 490}, "second": {"600 K": 144, "900 K": 109}, "third": {"600 K": 207, "900 K": 130}}, "undoped_conductivity_over_relaxation_time_1e18_per_ohm_m_s": {"600 K": 0.0009, "900 K": 0.035}, "undoped_conductivity_over_relaxation_time_by_axis_1e18_per_ohm_m_s": {"best conducting": {"600 K": 0.0014, "900 K": 0.054}, "second": {"600 K": 0.00068, "900 K": 0.026}, "third": {"600 K": 0.00063, "900 K": 0.025}}, "undoped_carriers_of_each_sign_per_cm3": {"600 K": 6000000000000000.0, "900 K": 2.5e+17}, "fermi_level_above_the_conduction_band_bottom_eV": {"300 K": [-0.12, -0.06, 0.01, 0.11], "600 K": [-0.3, -0.19, -0.06, 0.09], "900 K": [-0.51, -0.33, -0.15, 0.05]}, "conductivity_mass_in_electron_masses": {"300 K": [0.89, 0.89, 0.88, 0.92], "600 K": [0.96, 0.96, 0.97, 1.1], "900 K": [1.1, 1.1, 1.1, 1.2]}, "seebeck_mass_in_electron_masses": {"300 K": [3.1, 3.1, 3.2, 3.3], "600 K": [3.0, 3.0, 3.0, 2.8], "900 K": [2.8, 2.8, 2.8, 2.6]}, "highest_power_factor_over_relaxation_time_1e10_W_per_m_K2_s": {"300 K": 29, "600 K": 56, "900 K": 72}, "doping_at_that_power_factor_per_cm3": {"300 K": 5e+20, "600 K": 7e+20, "900 K": 1e+21}, "seebeck_coefficient_at_that_power_factor_microvolt_per_K": {"300 K": -132, "600 K": -170, "900 K": -180}, "gap_of_these_bands_eV": 0.95}, "ground_state": {"method": "r²SCAN+rVV10", "program": "dft", "energy_above_hull_meV_per_atom": 39, "magnetic_order": "none"}, "notes_on_the_results": {"notes": ["The bands are r²SCAN's, corrected by a fit to HSE06's own levels at 62 k-points. Near the edges the fit misses a point that is left out of it by about 27 meV, on average.", "The bands have a gap of 0.95 eV, against a gap of 0.65 eV in r²SCAN with spin–orbit coupling. HSE06 was made self-consistent on a thin k-mesh, which can widen a narrow gap by about 0.05 eV.", "Within 0.3 eV of their bottom, the conduction bands have minima at the zone-boundary point k = (0, 1, 0) (one valley), at the zone-boundary point k = (0.5, 0.5, −0.5) (2 valleys, 0.01 eV higher), at the zone-boundary point k = (0.5, 0.5, −0.5) (2 valleys, 0.06 eV higher), at the zone-boundary point k = (0, 1, 0) (one valley, 0.07 eV higher) and further off at other points. Here k is in the reciprocal axes of the conventional cell. Near the conduction band's bottom the fit misses one of HSE06's own levels by 54 meV, so a valley there may be only the fit's, and the electrons' masses and coefficients may be well off. Valleys with a barrier of under 15 meV between them count as one.", "The undoped crystal's own electrons and holes change the coefficient by 10 μV/K or more up to 10¹⁸ per cm³ at 900 K, and the second set's often at heavier doping and lower temperature too. Those values hang on the gap, and on giving electrons and holes the same relaxation time.", "The undoped values hang on the gap, and the coefficient above all on the assumption that electrons and holes have the same relaxation time. At 600 K they hold only for a perfect crystal, since a real one's defects can outnumber so few carriers. At 600 K the coefficient can be tens of μV/K off, since the sums count no state over 18 kT from the Fermi level. At 300 K the gap is too wide for the sums to give them.", "The remaining notes are on the crystal's structure and ground state.", "At its size, the gap in r²SCAN+rVV10 is typically 20 to 40% too narrow, by our tests, and can be under half the real one."]}, "run_times": {"this_property": ["r²SCAN single point, 2 runs (12 atoms): 11 s (30 k-points) and 22 s (108 k-points) on 4 vCPUs (AMD EPYC).", "r²SCAN single point with band energies, 2 runs (12 atoms, 84 k-points): 9 s (bands at 53 k-points) and 19 s (bands at 136 k-points) on 16 vCPUs (AMD EPYC).", "r²SCAN+SOC single point with band energies, 14 runs (12 atoms, 63 k-points): from 18 s (bands at 8 k-points) to 88 s (bands at 66 k-points) on 16 vCPUs (Intel Xeon), summing to 13 min.", "Gaussian-process model of a hybrid's correction to the bands, 5 runs: 3 to 5 s each on 4 vCPUs (Intel Xeon), summing to 20 s.", "HSE06+SOC single point with band energies, 8 runs (12 atoms, 18 k-points, light settings): from 99 s to 3.3 min (both of those: bands at 6 k-points) on 32 vCPUs (Intel Xeon), summing to 20 min.", "BoltzTraP2, band interpolation and Boltzmann transport (12 atoms, 8 bands, 550 irreducible k-points): 14 s on 4 vCPUs (Intel Xeon).", "BoltzTraP2, band interpolation and search for valleys (12 atoms, 8 bands, 550 irreducible k-points): 12 s on 4 vCPUs (Intel Xeon).", "Together these used 14 vCPU-hours."]}}